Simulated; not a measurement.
{"property": "adsorption energy", "adsorbate": "F2", "adsorbate_name": "fluorine", "adsorbate_formula": "F2", "surface": "Ru(0001), with a quarter layer of O in hcp hollows (2×2)", "series": ["Adsorption of the halogens on Ru(0001), with a quarter layer of O in hcp hollows (2×2), changing the halogen", "Adsorption of fluorinating gases on Ru(0001), with a quarter layer of O in hcp hollows (2×2), changing the gas", "Adsorption of F2 on metals with adsorbed O, changing the metal, with its usual cover of O", "Adsorption of F2 on the metals, nitrides and oxides that meet in selective deposition, changing the surface", "Adsorption of F2 on Ru(0001), changing how the surface is ended"], "definition": "The energy of the slab with one adsorbate, less those of the relaxed clean slab and the free adsorbate, so that a negative one means binding. It has no zero-point, thermal or spin–orbit term.", "method": "Plane-wave PAW DFT, with a dipole correction and Gaussian smearing of 0.2 eV, extrapolated to none. r²SCAN+rVV10 relaxed the slabs at a cutoff of 570 eV with a shifted 2×2 mesh, and their energies are single points with a shifted 3×3 mesh. rev-vdW-DF2, vdW-DF2 and RPBE each relaxed the lowest structure and its references again, with no search of its own (so a looser form may be lower in it) and with the slab scaled to its own lattice, at 510 eV (570 for vdW-DF2). The free adsorbate is in a box, at Γ with 0.01 eV of smearing. The DFT code's cutoffs are the middle of a smooth edge, and its single points have its search for lower electronic states. The slab's runs have no spin.", "slab": "The slab was cut from the bulk crystal, with 4 atomic layers. The lowest 2 are held at the bulk's places. Its cell has 64 Ru and 4 O, and one adsorbate on one side, which is 0.99 per nm².", "search": "The learned potential PET-MAD with D3 and another learned potential proposed poses from 208 starts and 24 further moves. DFT took a few steps in 12 trials, and went on to relax 7. The search was for the whole molecule, and didn't look for its reactions, whose products may lie much lower. Starts were put in contact, so a barrier may lie between the gas and a structure here.", "known_errors": "This sort of face wasn't checked against measurements. On others r²SCAN+rVV10 mostly bound small adsorbates too strongly, with mean errors of 23% for atoms, radicals and CO on bare metals, 31% for other molecules there and 41% on bare conducting compounds. Against the RPA on its own structures, on Cu, Ru, Mo and TiN, r²SCAN+rVV10 bound molecules more strongly by 0.42 eV on average (44%, in 38 cases), and atoms and radicals by 0.45 eV (12%, in 17). rev-vdW-DF2 did so by 21% and 13%. In 70 random cases, two searches that were at least as thorough as this one differed by over 0.05 eV in five (by up to 1.2 eV, or about 50%), and in a sixth only one of them found a minimum with the molecule whole. So a lower structure is missed in a few per cent or more. In 25 cases, 1.3 to 2 times the area moved the energy by 0.02 eV on average (1%), and 0.19 at most. On ten metallic faces two more held layers moved CO's and O's energies by 0.06 eV on average (2%), and by 0.13 at most.", "outcome": "No start stayed whole when DFT relaxed it, even one that began with no bond to the surface, so there is no value for the whole adsorbate. The rest is for the lowest product of those starts or of the same at other sites, which needn't be the lowest that there is.", "energy_of_that_product_eV": {"r²SCAN+rVV10": -6.41, "rev-vdW-DF2": -6.03, "vdW-DF2": -6.06, "RPBE": -5.47}, "agreement": "The 4 functionals agree on the sign. They span 0.94 eV, or 15% of r²SCAN+rVV10's value.", "in_r²SCAN+rVV10": {"geometry": {"about": "A bond here is a distance within 0.4 Å of the sum of two covalent radii, or 0.3 Å with H.", "binding": "It is split into 2 × F (bonded to the surface's Ru). Within the adsorbate 1 F–F bond opened.", "bonds_to_the_surface": {"adsorbate F to surface Ru": {"ang": [1.92, 1.92], "bond_index_ICOBI": [0.44, 0.44]}}, "height_of_its_lowest_F_over_the_outermost_O_ang": 0.76, "largest_move_in_the_slab_but_for_H_ang": {"O": 0.04}, "shortest_distance_to_its_periodic_images_ang": 5.39}, "rVV10's_term_within_the_whole_eV": -0.18, "bader_charges_e": {"net_on_the_adsorbate's_atoms": -1.22, "at_its_closest_bonds_before_and_after": {"adsorbate F": [0.0, -0.61], "surface Ru": [-0.01, 0.35]}}, "dipole_of_the_free_adsorbate_debye": 0.0, "work_function_clean_and_covered_eV": [5.29, 6.04], "d_band_centre_of_the_clean_site_from_the_fermi_level_eV": {"Ru": -1.64}, "other_relaxed_structures": [{"binding": "It is split into 2 × F (bonded to the surface's Ru). Within the adsorbate 1 F–F bond opened.", "energy_from_the_same_zero_eV": -6.26}], "structure": {"about": "In Å, from the slab's nearest atom, with z along the outward normal.", "cell_ang": [[10.788, 0.0, 0.0], [-5.394, 9.343, 0.0], [0.0, 0.0, 24.0]], "adsorbate": ["F 0.00 -0.01 1.92", "F 5.39 -0.01 1.92"], "nearest_atoms_of_the_slab": ["Ru 0.00 0.00 0.00", "Ru 5.39 0.00 0.00", "O 2.70 -1.55 1.15", "O -2.69 -1.55 1.15", "O 0.01 3.11 1.17", "O 5.40 3.11 1.17", "Ru 4.13 -2.40 0.05", "Ru -1.27 -2.40 0.05", "Ru 2.70 0.10 0.05", "Ru -2.70 0.10 0.05", "Ru 6.67 -2.39 0.05", "Ru 1.27 -2.39 0.05", "Ru -1.43 2.31 0.05", "Ru 3.96 2.31 0.05", "Ru 1.44 2.30 0.05", "Ru 6.83 2.30 0.05"]}}, "as_the_other_functionals_relaxed_it": {"rev-vdW-DF2": {"lattice_longer_by_percent": 0.5, "bond_from_its_F_to_Ru_ang": 1.93}, "vdW-DF2": {"lattice_longer_by_percent": 3.6, "bond_from_its_F_to_Ru_ang": 1.97}, "RPBE": {"lattice_longer_by_percent": 1.4, "bond_from_its_F_to_Ru_ang": 1.95}}, "orbital_levels_from_the_vacuum_eV": {"about": "An empty level within 1.2 eV of the vacuum is left out.", "r²SCAN+rVV10": {"free_adsorbate": {"highest_filled": -9.88, "lowest_empty": -5.14}}}, "runs_below": "They are those on the slab with its adsorbate, and any that ran out of memory. The references' had like inputs, and are left out with their warnings. The first steps were stopped after six on purpose, which the DFT code can call a failure.", "run_times": ["relaxations with a learned potential, and not DFT (70 atoms): 21 s on one shared H100.", "search for poses with the learned potential PET-MAD-S 1.6.0 and D3 (70 atoms): 499 s on 16 vCPUs (AMD EPYC).", "r²SCAN+rVV10 first steps from several poses in the DFT code, 4 runs (70 atoms): 213 to 1,392 s each on 8 vCPUs (Intel Xeon).", "r²SCAN+rVV10 relaxation, 5 runs (70 atoms): 143 to 2,107 s each on 8 vCPUs (AMD EPYC, Intel Xeon).", "r²SCAN+rVV10 single point, 2 runs (70 atoms): 251 to 790 s each on 8 vCPUs (AMD EPYC).", "rev-vdW-DF2 relaxation (70 atoms): 97 s on 8 vCPUs (Intel Xeon).", "rev-vdW-DF2 single point (70 atoms): 68 s on 8 vCPUs (AMD EPYC).", "vdW-DF2 relaxation (70 atoms): 151 s on 8 vCPUs (Intel Xeon).", "vdW-DF2 single point (70 atoms): 352 s on 8 vCPUs (Intel Xeon).", "RPBE relaxation (70 atoms): 70 s on 8 vCPUs (AMD EPYC).", "RPBE single point (70 atoms): 65 s on 8 vCPUs (AMD EPYC)."]}